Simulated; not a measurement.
{"formula": "TiNi5Sb", "space_group": "P4/mmm", "property": "optical response and colour of a metal", "method": {"name": "r²SCAN", "program": "dft", "known_error": "In our tests on 21 metals, its reflectance near 633 nm missed the measured one by 4 percentage points in the median, but by 19 to 28 in copper, TiN and AuAl₂, and in an earlier test by 38 in VN."}, "notes": ["The spectrum is that of independent particles, without local fields or spin–orbit coupling. The free electrons' damping isn't calculated, but taken as 0.1 eV. The transitions between bands are smeared by 0.1 eV, and their lifetimes, which would smooth peaks and dips, are left out.", "A reflectance is a flat surface's at normal incidence, and the colour is that of its mirror reflection in daylight. They and ε are means over polarisations. The film is free-standing and has that mean ε, and the sunlight is AM1.5G. The sphere is far smaller than the wavelength, and a value for a range is a mean over photon energy.", "The lowest plasmon is taken as the first energy at which ε₁ rises through zero with an ε₂ under 2, or under 5 if that zero is sharp. The strongest peak of energy loss can lie far higher. Over 8 eV ε₁ often grazes zero, so the plasmon can be many eV wide, and another zero could have counted. Its energy hasn't been tested against measurement."], "structure": {"cell": {"a": 3.592, "c": 7.189}, "sites": [["Ti", "1a", 0, 0, 0], ["Ni", "1c", 0.5, 0.5, 0], ["Ni", "4i", 0, 0.5, 0.2452], ["Sb", "1d", 0.5, 0.5, 0.5]], "relaxed_in": "r²SCAN", "starting_structure": "a guess, made by putting other elements into a known structure and scaling its cell"}, "values": {"unscreened_plasma_energy_of_free_electrons_eV": 2.36, "least_unscreened_plasma_energy_over_polarisations_eV": 2.06, "polarisation_of_plasmon_and_onset": "across c", "lowest_plasmon_eV": 14.72, "interband_onset_eV": null, "reflectance_percent": {"450 nm": 61, "550 nm": 67, "633 nm": 69, "650 nm": 70}, "permittivity_at_633_nm": {"ε1": -14, "ε2": 31}, "interband_ε2": {"0.5 eV": 26, "0.75 eV": 64, "1 eV": 49, "1.25 eV": 49, "1.5 eV": 64, "2 eV": 30, "3 eV": 16, "5 eV": 7.9}, "plasmonic_quality_−ε1/ε2_at_633_nm": 0.44, "colour_CIELAB": {"L*": 85, "a*": 1, "b*": 4, "C*": 4}, "sunlight_absorbed_by_an_opaque_piece_percent": 35, "daylight_through_a_10_nm_film_percent": 16, "width_of_hyperbolic_range_eV": 0.0, "absorption_of_a_small_sphere_in_water_um2_per_um3": {"400 to 700 nm": 12, "700 to 1350 nm": 2.4}, "mean_interband_ε2_from_800_to_2500_nm": 52}, "ground_state": {"method": "r²SCAN", "program": "dft", "energy_above_hull_meV_per_atom": 99, "magnetic_order": "none"}, "notes_on_the_results": {"notes": ["The free electrons' plasma energy is 2.36 eV (2.5 across c and 2.1 along c). The plasmon is given for light polarised across c, where the crystal conducts best. That polarisation's ε₁ first rises through zero at 0.36 eV, but with an ε₂ of 41 that is too damped to count as a plasmon. The lowest zero that is sharp, or has little loss, is the plasmon at 14.72 eV.", "Up to 8 eV, the mean ε₂ of the transitions between bands has local peaks of 65 at 0.8 eV and 70 at 1.6 eV. For light polarised across c, the ε₂ of the transitions between bands is already over 1 at 0.3 eV, the lowest energy that is looked at, so no onset is given. A clear window, in which it stays under 1 just above the plasmon, is looked for only where the plasmon lies under 5 eV.", "At 633 nm, by axis, ε is −6.7 + 31i across c and −28 + 31i along c. Depending on the polarisation, it reflects 65% across c and 78% along c, a contrast of 14 points by the unrounded values.", "The absorption of a small sphere of it in water has no strong, clear peak between 0.5 and 5 eV, but rises to 65 μm² per μm³ by 5 eV. The sphere's plasmon needs ε₁ near −3.5 and a small ε₂.", "From 0.3 eV, the lowest energy that is looked at, to 0.36 eV, ε₁ is negative for one polarisation and positive for another, and that is the widest of several such stretches. But to count as hyperbolic it has to be larger in size than ε₂ in both, and no such range is 0.05 eV wide. Within that stretch it comes nearest at 0.31 eV, where ε is −18 + 57i across c and 16 + 47i along c."]}, "run_times": {"this_property": ["r²SCAN single point with independent-particle optics (7 atoms, 648 k-points, 324-point k-mesh for the optics, 120 bands, k·p interpolation between the k-points): 73 s on 4 vCPUs (AMD EPYC)."]}}